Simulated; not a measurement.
{"formula": "GaSe", "space_group": "C2/m", "property": "point defect", "of": {"defect": "S on Se's site", "site": ["Se", "4i", 0.3438, 0, 0.3202]}, "method": {"name": "HSE06 supercell at one k-point, with the atoms held where r²SCAN+rVV10 left them after a search in PBEsol, and corrected for its size", "program": "VASP 6.6.1, with our DFT code for the band gap and the permittivities, and pydefect 0.10.1 for the correction"}, "notes": ["Charges from +2 to −2 were calculated, in a supercell of 48 atoms whose images lie 10.0 Å apart. There, at one mean-value k-point, away from Γ, VASP relaxed 18 defect structures with PBEsol, and then, with r²SCAN+rVV10, the best at each charge that the defect held. A relaxation stops, often at its first step in the second functional, once it is predicted to gain under 4 meV more in the first or 8 meV in the second, and that gain is counted. One that runs out of steps may have up to 50 meV left. The size correction (after Kumagai and Oba) uses a static permittivity of 6.2 to 11.2 by axis. Of three sites it is on the one that is lowest at a charge of 0, by 0.01 and 0.02 eV in PBEsol. Its other charges were started only there, and on another site its levels may differ.", "VASP then ran HSE06 on one of the defect's structures and on the perfect cell, with the atoms held. Those are the states that were stable in r²SCAN or might become so, and the hybrid hasn't tested any other charge. The valence-band top is the perfect cell's highest level, moved by r²SCAN's step from its k-point to the true top, and the gap of 2.2 eV is HSE06's by our DFT code.", "An electron that might trap itself beside it wasn't sought. Only the nearest neighbours are listed, so longer bonds may be left out.", "The remaining notes are on the crystal's structure and ground state.", "The gap in r²SCAN+rVV10 is typically 20 to 30% too narrow, by our tests."], "structure": {"cell": {"a": 16.601, "b": 3.757, "c": 9.818, "beta": 104.74}, "sites": [["Ga", "4i", 0.0665, 0, 0.0876], ["Ga", "4i", 0.2539, 0, 0.699], ["Ga", "4i", 0.3623, 0, 0.5754], ["Se", "4i", 0.0441, 0, 0.3296], ["Se", "4i", 0.3438, 0, 0.3202], ["Se", "4i", 0.3423, 0, 0.9418]], "relaxed_in": "r²SCAN+rVV10", "starting_structure": "a calculated one from the Alexandria database"}, "values": {"host_band_gap_eV": 2.15, "stable_charges": [0], "transition_levels": []}, "ground_state": {"method": "r²SCAN+rVV10", "program": "our DFT code", "energy_above_hull_meV_per_atom": 17, "magnetic_order": "none"}, "notes_on_the_results": {"notes": ["The defect is neutral at every Fermi level, with no level found in the gap. No positive state was found to be stable in the gap. No negative state was found to be stable in the gap.", "Counting from the valence-band top, the study from r²SCAN+rVV10's energies, in the same gap, has no level in the gap.", "At a charge of 0, it has 3 Ga at 2.35 Å, where Se had 3 Ga at 2.45 Å.", "The remaining notes are on the crystal's structure and ground state.", "The crystal lies 17 meV per atom above another structure of this formula, a measured one (COD 2105478) in space group P-6m2."], "on_the_method": {"known_error": "This sort of defect wasn't checked systematically, but donors' levels deeper than 0.1 eV were 0.3 eV from measured ones on average, and anion vacancies' 0.5 eV."}}, "run_times": {"this_property": ["Our DFT code, r²SCAN single point, 2 runs (12 atoms): 20 s (36 k-points) and 36 s (144 k-points) on 4 vCPUs (AMD EPYC).", "Our DFT code, r²SCAN single point with band energies (12 atoms, 36 k-points, bands at 61 k-points): 8 s on 16 vCPUs (AMD EPYC).", "Our DFT code, r²SCAN single point with band energies (12 atoms, 36 k-points, bands at 5 k-points): 16 s on 4 vCPUs (AMD EPYC).", "Our DFT code, HSE06 single point with band energies (12 atoms, 36 k-points, bands at 3 k-points): 1.9 min on 16 vCPUs (Intel Xeon).", "Our DFT code, r²SCAN single point with band energies (12 atoms, 60 k-points, bands at 4 k-points): 12 s on 4 vCPUs (Intel Xeon).", "Our DFT code, r²SCAN DFPT Γ-point phonons, permittivity and Born charges with their ground state (12 atoms, 60 k-points, further k-points of its own for the field's response): 95 s on 16 vCPUs (Intel Xeon).", "pydefect, finite-size charge corrections, 15 runs: 2 s each on 4 vCPUs, summing to 30 s.", "Its runs, timed or not, include those on the perfect crystal, and the semilocal search for the defect's structures."]}}